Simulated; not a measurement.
{"formula": "Y2C3", "space_group": "I-43d", "property": "vacancy", "of": {"defect": "C vacancy", "charge": 0}, "method": {"name": "r²SCAN supercell, relaxed in a fixed cell", "program": "dft", "known_error": "In 25 pure metals the vacancy's energy was 0.3 eV from the measured one on average and up to 1.1 eV off; no alloy or metallic compound was checked, and of magnetic compounds only two oxides, whose O vacancies were 0.3 and 0.9 eV too high."}, "notes": ["It is in a supercell of 80 atoms that repeats every 11.7 Å.", "Its cell was run without spin, so no moment was looked for.", "In the compound the chemical potential of C is at most its element's, and wherever it is lower, the vacancy costs less by as much."], "structure": {"cell": {"a": 8.243}, "sites": [["Y", "16c", 0.0501, 0.0501, 0.0501], ["C", "24d", 0.2944, 0, 0.25]], "relaxed_in": "r²SCAN", "starting_structure": "a calculated one from the Materials Project"}, "values": {"formation_energy_with_its_atom_put_in_its_element_eV": 0.69, "the_same_with_no_atom_moved_eV": 1.45, "element_as": "graphite (space group P6_3/mmc)", "change_of_net_moment_muB": null}, "ground_state": {"method": "r²SCAN", "program": "dft", "energy_above_hull_meV_per_atom": 70, "magnetic_order": "none"}, "notes_on_the_results": {"notes": ["Relaxing moves the nearest atom, C, by 0.65 Å inwards. The distances that shorten by 0.4 Å or more, to under 3.6 Å, are 2 C–Y from 3.75 to 3.20 Å.", "The vacancy is set against the supercell relaxed without it, which lies 0.06 eV under the undistorted crystal. A learned potential (PET-OMat) finds the crystal itself ready to distort, as DFT does, so DFT started from the undistorted crystal. Other minima weren't looked for, and one may be lower."]}, "run_times": {"this_property": ["The learned potential PET-OMat, relaxations of a supercell with a vacancy (79 atoms, 1 defect position): 2.5 min on 16 vCPUs (AMD EPYC).", "r²SCAN relaxation in a fixed cell, 2 runs (16 k-points): 58 s (80 atoms, 6 steps) and 96 s (79 atoms, 11 steps) on 16 vCPUs (AMD EPYC).", "r²SCAN single point, 2 runs (20 atoms): 10 s (4×4×4 k-mesh) and 27 s (500 k-points) on 4 vCPUs (AMD EPYC).", "r²SCAN single point, 3 runs: from 27 s (79 atoms, 16 k-points) to 2.8 min (80 atoms, 5×5×5 k-mesh) on 16 vCPUs (AMD EPYC), summing to 5.6 min.", "Together these used 2.9 vCPU-hours.", "Its runs, timed or not, include those on the perfect crystal, but not any shared ones behind its element's energy."]}}